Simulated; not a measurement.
{"material": "amorphous SiO₂", "defect": "Se in place of O", "method": "These results are calculated by density functional theory, in the hybrid HSE06 unless a key names another functional. The film is modelled by 6 periodic cells, with no surface, which were chosen from 12 for a low energy, a wide gap and few dangling bonds. First the learned potential PET-MAD-S 1.6 quenched them from the melt at about 80 K/ps, with springs to keep hot anions from pairing. r²SCAN then aged each by keeping whichever of over 100 local disturbances lowered it, and r²SCAN+rVV10 relaxed it to zero stress. Plain r²SCAN then relaxed its atoms once more. Each site is a random O atom of a cell. The film only relaxes about the defect, and isn't melted or annealed with it, so an impurity that was there during growth may be bonded otherwise. Our plane-wave PAW DFT code relaxed each charge at fixed volume and spin, first in r²SCAN (500 eV) from distorted starts and from the neighbouring charges' structures, and then in HSE06 (450 eV) from the best of those, at the k-point (¼, ¼, ¼), with Γ too for the band edges. Spin–orbit coupling and zero-point motion are left out. Charged cells have Kumagai and Oba's correction, and vertical levels that of Gake et al., both in our own code, with the film's dielectric constants from perturbation theory in r²SCAN, at Γ in one to three of its cells.", "known_error": "In our tests, mostly on vacancies, H and main-group guests in oxides and nitrides, a site's thermodynamic level in HSE06 moved by 0.05 eV in VASP at the same structures (root mean square), by 0.2 in a cell four times as large, and by 0.2 with 60% more starts, which moved a mean of six sites by 0.1. Most hardly moved, and a few by 1 eV or more. Those starts moved HSE06's vertical levels by 0.4 eV, and formation energies in both HSE06 and r²SCAN by 0.2, apart from two sites in Si₃N₄. Where we compared them, HSE06's gaps of such cells lay from about 1.5 eV under measured ones (SiO₂ and AlN) to about 1 over (Nb₂O₅), so whether a level near an edge is in a real film's gap isn't settled.", "check_against_measurements": "In HSE06, eleven vertical levels in amorphous oxides were 0.9 eV from measured absorption, photoemission and detrapping energies (root mean square), which misses our bar of 0.6, though an absorption also has the attraction that these leave out. The error in a change was 1.2 eV, against 2.1 for predicting none. HSE06's thermodynamic levels in two silicate glasses failed against redox potentials in melts: under 80% of pairs were in order, and changes were worse than predicting none. A melt compensates each charge and these cells don't, and the errors follow the defect's charge, by about 1 eV for each unit.", "warnings": ["Some of these results are doubtful; see the notes after them."], "definitions": "A level is the Fermi level at which two relaxed charges are equal in energy, whatever barrier lies between them. A vertical level keeps the atoms of its first charge, and has no attraction between electron and hole. Each method's edges are its own highest filled and lowest empty levels of the same cell with nothing added. They can be tail states, and they and the film's own traps can lie on the miscoordinated atoms that a fast quench leaves. U is the level at which a charge gains an electron less that at which it loses one. It is given only at sites where every carrier is on or beside the defect, so its mean needn't be the difference of the mean levels. A carrier counts as spread if under about half of it lies in a sphere of 15 atoms' volume. So small a cell can't hold a shallow, hydrogen-like state. A state with no unpaired electron is spin-restricted. Each method has its own state of each charge, which is the lowest that it found, except that one with a spread carrier has to be 0.7 eV lower to count, and one with a carrier trapped elsewhere 0.5 eV. Charges that weren't tried can be lower, as the film itself can trap further carriers. A bond is any contact within 0.45 Å of the covalent radii's sum that no third atom bridges at over 80°. Formation energies have the Fermi level at the method's own valence edge, and exchange atoms with trigonal Se and O₂ molecules. They leave out what the glass itself gained, where undoing the defect shows a gain. An atom's spin or share is that in its Voronoi cell.", "charges_tried": ["+2", "+1", "0", "−1"], "site": "5 of 6", "place_angstrom": [2.55, 6.49, 1.58], "bonds_of_the_O_that_was_there_in_r2scan": "Si at 1.62, Si at 1.64 Å", "the_host_cells_atoms_by_number_of_bonds_in_r2scan": {"O": {"2": 72}, "Si": {"4": 36}}, "structure_before_relaxing_made_from_the_r2scan_host": {"lattice_angstrom": [[11.877, -0.06, -0.297], [-0.068, 11.385, -0.465], [-0.317, -0.476, 11.243]], "positions_angstrom": {"O1": [5.76, 6.25, 10.24], "O2": [6.48, -0.36, 7.38], "O3": [9.84, 4.15, 0.96], "O4": [4.8, 6.81, 7.69], "O5": [5.25, 3.54, -0.12], "O6": [11.4, 9.49, 7.95], "O7": [1.22, 1.02, 10.57], "O8": [0.94, 4.47, 8.99], "O9": [3.06, 2.71, 9.34], "O10": [4.76, 6.53, 3.7], "O11": [6.75, 5.13, 1.15], "O12": [8.39, 1.08, 6.36], "O13": [3.46, 5.29, 9.33], "O14": [11.2, 0.19, 5.59], "O15": [4.84, 10.05, 8.8], "O16": [8.43, 9.53, -0.23], "O17": [0.31, 7.93, 6.27], "O18": [10.52, 5.15, 7.31], "O19": [1.69, 4.62, 3.09], "O20": [1.73, 10.85, 5.32], "O21": [11.64, 9.66, 3.37], "O22": [7.74, 4.56, 10.16], "O23": [7.79, 10.16, 4.8], "O24": [3.38, 1.71, 6.04], "O25": [1.14, 8.69, 1.66], "O26": [3.09, -0.08, 7.99], "O27": [7.16, 10.96, 9.42], "O28": [11.54, 10.78, 1.01], "O29": [11.13, 3.67, 3.34], "O30": [5.88, 9.14, 3.41], "O31": [1.48, 3.14, 5.09], "O32": [8.21, 7.13, 0.59], "O33": [5.38, 1.32, 9.15], "O34": [4.0, 4.14, 4.92], "O35": [0.9, 0.68, 3.74], "O36": [10.39, 8.42, 1.27], "O37": [9.08, 2.22, 2.79], "O38": [0.43, 2.06, 1.6], "O39": [10.5, 5.2, 9.89], "O40": [5.85, 4.47, 8.34], "O41": [8.43, 3.48, 5.41], "O42": [0.14, 6.98, 8.76], "O43": [8.76, 6.06, 5.4], "O44": [2.18, 11.55, 1.0], "O45": [9.72, 10.61, 9.69], "O46": [0.37, 5.49, 5.24], "O47": [2.37, 10.06, 9.78], "O48": [11.27, 2.87, 10.47], "O49": [2.61, 6.65, 6.09], "O50": [4.87, 4.12, 2.52], "O51": [2.78, 4.05, 7.15], "O52": [8.74, 4.79, 3.16], "O53": [9.83, 7.63, 7.18], "O54": [2.08, 3.88, 0.6], "O55": [8.58, 0.67, 0.89], "O56": [3.46, 8.61, 2.96], "O57": [8.94, 10.24, 7.17], "O58": [8.21, 9.15, 2.38], "O59": [2.93, 8.65, 7.65], "O60": [7.23, 0.16, 3.11], "O61": [4.5, 8.36, 5.51], "O62": [6.49, 4.88, 4.53], "O63": [12.04, 5.45, 0.88], "O64": [10.86, 0.6, 8.24], "O65": [10.53, 2.55, 6.63], "O66": [8.22, 3.13, 7.99], "O67": [8.02, 5.79, 7.86], "O68": [1.38, 7.4, 3.87], "O69": [1.12, 1.52, 7.31], "O70": [4.06, 1.26, -0.15], "O71": [6.72, 2.42, 1.75], "Si72": [2.38, 0.64, 6.76], "Si73": [1.17, 6.89, 5.38], "Si74": [8.08, 4.83, 4.62], "Si75": [5.0, 4.93, 3.92], "Si76": [8.91, 2.57, 6.63], "Si77": [0.38, 11.02, 4.43], "Si78": [1.68, 5.13, 1.58], "Si79": [2.34, -0.01, 11.17], "Si80": [4.96, 5.73, 8.9], "Si81": [11.41, 1.22, 6.86], "Si82": [0.97, 2.71, 0.21], "Si83": [2.16, 7.78, 2.51], "Si84": [0.64, 4.23, 4.26], "Si85": [2.52, 4.12, 8.73], "Si86": [3.27, 9.99, 8.44], "Si87": [7.87, 1.35, 2.16], "Si88": [11.62, 9.34, 1.76], "Si89": [11.41, 7.98, 7.39], "Si90": [5.91, 3.77, 1.33], "Si91": [10.19, 10.55, 8.15], "Si92": [8.62, 11.03, -0.79], "Si93": [7.47, 4.44, 8.57], "Si94": [5.99, -0.18, 8.91], "Si95": [4.7, 8.15, 3.91], "Si96": [9.28, 6.15, 6.92], "Si97": [3.75, 7.59, 6.74], "Si98": [-0.37, 5.43, 8.9], "Si99": [9.73, 3.69, 2.53], "Si100": [0.83, 0.6, 2.14], "Si101": [4.27, 1.99, 10.14], "Si102": [7.25, 6.03, -0.09], "Si103": [7.87, 10.96, 6.2], "Si104": [8.8, 8.56, 1.0], "Si105": [10.65, 4.21, 11.17], "Si106": [7.23, 10.04, 3.3], "Si107": [2.95, 3.27, 5.77], "Se108": [2.55, 6.49, 1.58]}}, "gap_in_hse06_ev": 7.45, "gap_in_r2scan_ev": 6.3, "levels": [{"charges": "+2/+1", "above_valence_edge_in_hse06_ev": 0.31, "below_conduction_edge_in_hse06_ev": 7.14, "above_valence_edge_in_r2scan_ev": -0.64}, {"charges": "+1/0", "above_valence_edge_in_hse06_ev": 1.88, "below_conduction_edge_in_hse06_ev": 5.57, "above_valence_edge_in_r2scan_ev": 1.05}, {"charges": "0/−1", "above_valence_edge_in_hse06_ev": 7.46, "below_conduction_edge_in_hse06_ev": -0.01, "above_valence_edge_in_r2scan_ev": 6.51, "notes_on_hse06": ["Here it lies above the conduction edge, so charge −1 is at best metastable."]}], "vertical_levels": [{"from_charge": "+2", "to_charge": "+1", "above_valence_edge_in_hse06_ev": 3.12, "below_conduction_edge_in_hse06_ev": 4.33}, {"from_charge": "+1", "to_charge": "0", "above_valence_edge_in_hse06_ev": 2.97, "below_conduction_edge_in_hse06_ev": 4.47}, {"from_charge": "0", "to_charge": "+1", "above_valence_edge_in_hse06_ev": 0.83, "below_conduction_edge_in_hse06_ev": 6.62}, {"from_charge": "−1", "to_charge": "0", "above_valence_edge_in_hse06_ev": 5.3, "below_conduction_edge_in_hse06_ev": 2.15}], "u_by_charge_in_hse06_ev": {"+1": 1.58, "0": 5.57}, "states_in_hse06": [{"charge": "+2", "unpaired_electrons": 0, "carriers": "on or beside the defect", "lowest_of_the_charges_tried_at_fermi_levels": "below 0.31 eV", "formation_energy_in_r2scan_ev": 3.46, "correction_included_in_hse06_ev": 1.96, "bonds_of_the_added_Se": "O at 1.91, Si at 2.40, Si at 2.44 Å", "new_bonds_between_anions": ["O10–Se108 at 1.91 Å"], "other_minima": [{"uncorrected_energy_over_this_in_hse06_ev": 0.19, "unpaired_electrons": 0}, {"uncorrected_energy_over_this_in_hse06_ev": 1.31, "unpaired_electrons": 2, "carriers": "some trapped elsewhere in the film"}], "unpaired_electrons_tried_in_either_method": [0, 2], "starts": {"HSE06": 3, "r²SCAN": 11}, "largest_force_ev_per_angstrom": 0.04, "relaxed_positions_of_atoms_that_moved_over_0.15_angstrom": {"O3": [10.06, 4.37, 1.04], "O7": [1.08, 0.9, 10.47], "O10": [4.45, 6.5, 3.26], "O12": [8.24, 1.08, 6.26], "O19": [1.77, 4.69, 3.19], "O28": [11.4, 10.66, 0.99], "O30": [5.89, 9.12, 3.25], "O36": [10.39, 8.26, 1.33], "O38": [0.17, 1.91, 1.46], "O39": [10.61, 5.37, 9.97], "O41": [8.09, 3.51, 5.38], "O44": [2.01, 11.47, 0.9], "O47": [2.29, 9.95, 9.7], "O54": [2.1, 3.5, 0.75], "O56": [3.36, 8.9, 3.3], "O59": [3.01, 8.72, 7.43], "O61": [4.76, 8.02, 5.47], "O62": [6.45, 5.26, 4.38], "O63": [12.42, 5.5, 0.76], "O64": [10.73, 0.7, 8.13], "O65": [10.37, 2.57, 6.41], "O69": [1.0, 1.58, 7.22], "O70": [3.91, 1.18, -0.21], "Si76": [8.74, 2.57, 6.53], "Si78": [1.82, 4.81, 1.63], "Si79": [2.21, -0.11, 11.07], "Si81": [11.29, 1.28, 6.74], "Si82": [0.85, 2.55, 0.15], "Si83": [2.11, 8.07, 2.74], "Si100": [0.67, 0.51, 2.06], "Si105": [10.83, 4.34, 11.18], "Se108": [3.55, 6.54, 1.57]}}, {"charge": "+1", "unpaired_electrons": 1, "carriers": "on or beside the defect", "lowest_of_the_charges_tried_at_fermi_levels": "above 0.31 eV and below 1.88 eV", "formation_energy_in_r2scan_ev": 2.82, "correction_included_in_hse06_ev": 0.58, "bonds_of_the_added_Se": "Si at 2.31, Si at 2.38 Å", "atoms_with_most_spin": [{"atom": "Se108", "spin": 0.85}], "unpaired_electrons_tried_in_either_method": [1], "starts": {"HSE06": 1, "r²SCAN": 13}, "largest_force_ev_per_angstrom": 0.017, "relaxed_positions_of_atoms_that_moved_over_0.15_angstrom": {"O5": [5.13, 3.47, -0.03], "O7": [1.05, 0.86, 10.46], "O10": [4.64, 6.58, 3.61], "O28": [11.37, 10.63, 1.02], "O35": [0.75, 0.68, 3.65], "O36": [10.38, 8.24, 1.38], "O38": [0.1, 1.88, 1.43], "O41": [8.28, 3.5, 5.41], "O44": [1.98, 11.49, 0.92], "O54": [1.97, 3.51, 0.64], "O56": [3.42, 8.81, 3.2], "O61": [4.66, 8.3, 5.58], "O62": [6.52, 5.11, 4.47], "O63": [12.18, 5.41, 0.75], "O70": [3.89, 1.21, -0.17], "Si78": [1.7, 4.85, 1.49], "Si79": [2.2, -0.09, 11.11], "Si82": [0.76, 2.52, 0.1], "Si83": [2.17, 7.98, 2.67], "Si100": [0.62, 0.5, 2.07], "Se108": [3.21, 6.55, 1.09]}}, {"charge": "0", "unpaired_electrons": 0, "lowest_of_the_charges_tried_at_fermi_levels": "above 1.88 eV", "formation_energy_in_r2scan_ev": 3.87, "bonds_of_the_added_Se": "Si at 2.21, Si at 2.27 Å", "unpaired_electrons_tried_in_either_method": [0], "starts": {"HSE06": 1, "r²SCAN": 9}, "largest_force_ev_per_angstrom": 0.037, "relaxed_positions_of_atoms_that_moved_over_0.15_angstrom": {"O5": [5.13, 3.48, -0.01], "O7": [1.06, 0.9, 10.49], "O28": [11.36, 10.68, 1.06], "O36": [10.38, 8.27, 1.39], "O38": [0.15, 1.91, 1.48], "O44": [1.99, 11.49, 0.94], "O54": [1.97, 3.59, 0.6], "O56": [3.44, 8.77, 3.18], "O70": [3.91, 1.21, -0.15], "Si78": [1.72, 4.96, 1.45], "Si79": [2.2, -0.07, 11.13], "Si82": [0.79, 2.57, 0.14], "Si83": [2.21, 7.92, 2.57], "Si100": [0.64, 0.52, 2.1], "Se108": [3.13, 6.6, 0.96]}}, {"charge": "−1", "unpaired_electrons": 1, "carriers": "on or beside the defect", "formation_energy_in_r2scan_ev": 10.37, "correction_included_in_hse06_ev": 0.27, "bonds_of_the_added_Se": "Si at 2.17, Si at 2.54 Å", "atoms_with_most_spin": [{"atom": "Si83", "spin": 0.44, "from_the_added_atom_angstrom": 2.5, "bonds": "O at 1.65, O at 1.67, O at 1.69, Se at 2.54 Å"}, {"atom": "Se108", "spin": 0.26}], "unpaired_electrons_tried_in_either_method": [1], "starts": {"HSE06": 1, "r²SCAN": 11}, "largest_force_ev_per_angstrom": 0.029, "relaxed_positions_of_atoms_that_moved_over_0.15_angstrom": {"O4": [4.93, 6.82, 7.61], "O7": [1.09, 0.89, 10.5], "O13": [3.51, 5.27, 9.11], "O17": [0.31, 7.81, 6.49], "O19": [1.84, 4.63, 2.95], "O21": [11.43, 9.68, 3.41], "O28": [11.42, 10.65, 1.0], "O31": [1.53, 3.16, 4.93], "O38": [0.23, 1.89, 1.51], "O42": [0.09, 7.02, 8.98], "O44": [2.07, 11.46, 0.93], "O46": [0.49, 5.56, 5.08], "O51": [2.67, 3.93, 7.1], "O54": [2.01, 3.61, 0.57], "O63": [12.12, 5.34, 0.81], "O68": [1.41, 7.85, 4.18], "Si78": [1.83, 5.06, 1.38], "Si82": [0.84, 2.57, 0.17], "Si83": [2.1, 7.71, 2.64], "Si84": [0.76, 4.31, 4.1], "Si89": [11.39, 7.97, 7.56], "Si100": [0.71, 0.47, 2.08], "Se108": [3.23, 6.56, 0.67]}}], "notes_on_the_results": {"warnings": ["HSE06 often shares a hole between two O in silica, as at five of our six sites of Al there, where spin resonance finds it on one."]}}